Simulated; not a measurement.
{"formula": "BaAu2GeSe2S2", "space_group": "C2", "property": "second-order optical susceptibility", "method": {"name": "r²SCAN perturbation theory to third order, for the electrons at low frequency with the ions held, on the structure from r²SCAN+rVV10", "program": "The DFT code, with our own scripts for the figures over directions", "known_error": "In our tests on CdTe, ZnGeP₂, GaAs and ZnO, whose gaps in r²SCAN are under 1.5 eV, the largest entries were 1.2, 1.2, 1.35 and 3.2 times those measured with infrared light (ZnO's by Zu et al., arXiv:2304.14532), and a smaller entry was far rougher."}, "notes": ["The response has local fields but no excitons, and keeps r²SCAN's own gap, which is about 1.0 eV on its k-mesh, though a mesh can miss the band edges.", "d is half of χ⁽²⁾, in Voigt's notation with x along a, y along b and z normal to both. Symmetry, and Kleinman's at low frequency, gives the entries that aren't listed, and all change sign in the inverted crystal.", "A powder's d is Kurtz and Perry's root mean square over orientations, which ignores phase matching. The largest d is a size, without its sign.", "The values leave out spin–orbit coupling."], "caution": "The crystal's structure or ground state is in some doubt; see the notes after the results.", "values": {"powder_d_pm_per_V": 17.4, "largest_d_with_pump_and_harmonic_polarised_alike_pm_per_V": 28.1, "light_polarised_for_that_d": "at θ = 78° from z and φ = 145° from x", "d_pm_per_V": {"d16": 22.6, "d23": -11.9, "d14": -9.47, "d22": -4.34}, "refractive_indices_for_light_polarised": {"at θ = 52° from z and φ = 0° from x": 2.467, "along b": 2.574, "along c": 2.779}, "miller_ratio_pm_per_V": 0.089}, "structure": {"cell": {"a": 10.296, "b": 7.807, "c": 6.536, "beta": 127.5}, "sites": [["Ba", "2a", 0, 0, 0], ["Au", "4c", 0.1781, 0.4825, 0.16], ["Ge", "2b", 0, 0.487, 0.5], ["Se", "4c", 0.1684, 0.6654, 0.4557], ["S", "4c", 0.1619, 0.3191, 0.8477]], "relaxed_in": "r²SCAN+rVV10", "starting_structure": "a calculated one from the Open Quantum Materials Database"}, "ground_state": {"method": "r²SCAN+rVV10", "program": "dft", "energy_above_hull_meV_per_atom": 29, "magnetic_order": "none"}, "notes_on_the_results": {"notes": ["Miller's ratio is the powder's d over the cube of the mean linear susceptibility. The run bounds its own numerical error at 0.12 pm/V in an entry of d.", "The remaining notes are on the crystal's structure and ground state.", "At its size, the gap in r²SCAN+rVV10 is typically 20 to 40% too narrow, by our tests, and can be under half the real one."]}, "run_times": {"this_property": ["r²SCAN DFPT Raman tensors and χ⁽²⁾ with their ground state (8 atoms, 4×4×4 k-mesh, 7×7×7 k-mesh for the density and further k-points of its own for the field's response): 5.5 min on 16 vCPUs (AMD EPYC)."]}}